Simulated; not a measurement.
{"formula": "CaPtIn6", "space_group": "P4/mmm", "property": "Bader charges", "method": {"name": "r²SCAN, with Bader's analysis of the density", "program": "our DFT code", "known_error": "In our tests on over 100 crystals, our DFT code's and VASP's mean charges of an element differed by 0.01 e in the median, and by about 0.3 e at most, in perchlorates, where our DFT code's match a calculation with all the electrons."}, "notes": ["Sites are numbered by element in the order of the structure's list, and are given only where an element's atoms differ by 0.05 e or more.", "A Bader charge is not an oxidation state: in a salt it's usually smaller, and in an alloy it also counts how the atoms share the space.", "Our own script averages the atoms' charges, and gives any maximum of the density on a bond between two like atoms of a non-metal or metalloid to those atoms.", "Electrons between the atoms, as in an electride, count as an atom's unless the density has a maximum there.", "The values leave out spin–orbit coupling."], "structure": {"cell": {"a": 4.572, "c": 9.682}, "sites": [["Ca", "1a", 0, 0, 0], ["Pt", "1b", 0, 0, 0.5], ["In", "2h", 0.5, 0.5, 0.1422], ["In", "4i", 0, 0.5, 0.3363]], "relaxed_in": "r²SCAN", "starting_structure": "a calculated one from the Open Quantum Materials Database"}, "values": {"mean_charges_e": {"Ca": 1.41, "Pt": -1.31, "In": -0.02}, "charges_of_unlike_sites_e": {"In1": -0.66, "In2": 0.31}, "mean_basin_volumes_Å3": {"Ca": 17.3, "Pt": 25.6, "In": 26.6}}, "ground_state": {"method": "r²SCAN", "program": "our DFT code", "energy_above_hull_meV_per_atom": 38, "magnetic_order": "none"}, "run_times": {"this_property": ["Our DFT code, r²SCAN single point with Bader charges (8 atoms, 432 k-points): 28 s on 4 vCPUs (AMD EPYC)."]}}